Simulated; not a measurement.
{"formula": "Cu3VSe2S2", "space_group": "Cmm2", "property": "spin–orbit splittings at the band edges", "method": {"name": "r²SCAN with spin–orbit coupling", "program": "dft", "known_error": "In our tests on 11 semiconductors with no atom heavier than tellurium, r²SCAN's split-off energies were typically 5% under the measured ones (in Carrier and Wei, arXiv:cond-mat/0403409), while its gaps are usually too narrow, and its spin splittings have had only one test against measurement (Sakano et al., arXiv:1205.3005)."}, "notes": ["The bands, and so the gap, were made self-consistent with spin–orbit coupling, with no atom moved.", "Coordinates of k are in the reciprocal axes of the conventional cell.", "The remaining notes are on the crystal's structure and ground state.", "r²SCAN puts Cu's and Ag's filled d levels too high, so such a compound's gap is typically 0.6 to 1.1 eV too narrow, and can close."], "caution": "Some of these results are doubtful; see the notes after them.", "values": {"r²SCAN_gap_without_the_coupling_eV": 1.04, "r²SCAN_gap_with_the_coupling_eV": 1.02, "valence_top_at": "zone-boundary point k = (0, 1, 0.5)", "conduction_bottom_at": "zone-boundary point k = (0, 0, 0.5)", "valence_spin_splitting_meV": 0, "valence_spin_splitting_coefficient_α_eV_Å": 0.11, "conduction_spin_splitting_meV": 0, "conduction_spin_splitting_coefficient_α_eV_Å": "under 0.05"}, "structure": {"cell": {"a": 7.615, "b": 7.886, "c": 5.475}, "sites": [["Cu", "2a", 0, 0, 0], ["Cu", "4c", 0.25, 0.25, 0.4821], ["V", "2a", 0, 0, 0.4928], ["Se", "4d", 0.2524, 0, 0.7372], ["S", "4e", 0, 0.2274, 0.258]], "relaxed_in": "r²SCAN", "starting_structure": "a calculated one from the Materials Project"}, "ground_state": {"method": "r²SCAN", "program": "dft", "energy_above_hull_meV_per_atom": 0, "magnetic_order": "none"}, "notes_on_the_results": {"notes": ["r²SCAN's gap with the coupling, 1.02 eV, is well under HSE06's with spin–orbit coupling, 1.77, which can make the spin splittings many times too large.", "Without the coupling, the valence edge at the zone-boundary point k = (0, 1, 0.5) has three levels within 66 meV. With it, the second pair of levels there lies 48 meV lower than the first, and the third 86 meV lower. The closest fit to one threefold level has a split-off energy of 49 meV, with the reverse of the coupling's sign in p orbitals. That doesn't count as a value, since unrelated levels can fit so small an energy by chance.", "Without the coupling, the conduction edge isn't a threefold level that lies clear of the other bands, so it gets no split-off energy.", "Spins at the valence edge: the band's two branches lie within 1 meV of each other. Near the zone-boundary point k = (0, 1, 0.5) they part by 2αk, with a linear coefficient α of 0.11 eV Å along [0 1 0], under 0.05 along [1 0 0], and next to nothing at right angles to both. The spins keep mostly to one axis, along [1 0 0]. Their component along it makes up 97% of their squared length, with each direction of k weighted by its splitting squared. But the spin–orbit field that splits the branches keeps less to one axis than the spins do, since they follow it more fully along some axes than along others. The field's share, which is the largest α² over the sum of α² along α's three principal axes, is 87%, and counts as the overall share. Rashba's pattern makes up 66% of the spins' squared length, with the same weights.", "Spins at the conduction edge: the band's two branches lie within 1 meV of each other. Near the zone-boundary point k = (0, 0, 0.5) they have no splitting that is linear in k, or one with a coefficient under 0.05 eV Å. The fit gives about 0.024, which is too small to be resolved here."]}, "run_times": {"this_property": ["r²SCAN+SOC single point with band energies (8 atoms, 54 k-points, with a search for the band edges over many further k-points): 31 s on 16 vCPUs (AMD EPYC)."]}}